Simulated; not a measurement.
{"formula": "C5H8NO8PSr2", "space_group": "P-1", "property": "band gap under pressure", "method": {"name": "r²SCAN+rVV10, from cells of slightly less and more volume with the shape and atoms relaxed, at 0 K", "program": "dft", "known_error": "In our tests of r²SCAN on nine mostly stiff crystals without moments, the gap's dE/d ln V was on average 1.0 eV from the measured one and its dE/dP 7 meV per GPa, though a soft crystal's error per GPa can be many times that."}, "notes": ["Its molecules, chains or layers are only weakly bound to one another, so the modulus, and any slope per GPa, is rough.", "The remaining notes are on the crystal's structure and ground state.", "The gap in r²SCAN+rVV10 is typically 20 to 30% too narrow, by our tests."], "structure": {"cell": {"a": 6.816, "b": 7.151, "c": 11.318, "alpha": 95.36, "beta": 103.65, "gamma": 95.05}, "sites": [["Sr", "2i", 0.0421, 0.1518, 0.3569], ["Sr", "2i", 0.3037, 0.6655, 0.4197], ["C", "2i", 0.2289, 0.4062, 0.1359], ["C", "2i", 0.293, 0.6045, 0.1083], ["C", "2i", 0.3611, 0.3835, 0.7813], ["C", "2i", 0.4853, 0.9109, 0.1976], ["C", "2i", 0.49, 0.9698, 0.6794], ["P", "2i", 0.1879, 0.3648, 0.6308], ["O", "2i", 0.048, 0.1769, 0.596], ["O", "2i", 0.0508, 0.9817, 0.8645], ["O", "2i", 0.0564, 0.5237, 0.6389], ["O", "2i", 0.1507, 0.2849, 0.0449], ["O", "2i", 0.2511, 0.3771, 0.246], ["O", "2i", 0.3209, 0.3822, 0.539], ["O", "2i", 0.3368, 0.851, 0.6377], ["O", "2i", 0.3677, 1.0015, 0.3734], ["N", "2i", 0.4515, 0.7078, 0.2091], ["H", "2i", 0.0221, 0.1106, 0.096], ["H", "2i", 0.1002, 0.0929, 0.9238], ["H", "2i", 0.1567, 0.6782, 0.0943], ["H", "2i", 0.2786, 0.342, 0.8492], ["H", "2i", 0.3379, 0.5934, 0.021], ["H", "2i", 0.3501, 0.9526, 0.1369], ["H", "2i", 0.3849, 0.0556, 0.8409], ["H", "2i", 0.4034, 0.5363, 0.8008]], "relaxed_in": "r²SCAN+rVV10", "starting_structure": "a measured one from the Crystallography Open Database"}, "values": {"gap_slope_with_pressure_meV_per_GPa": -111, "gap_slope_with_log_volume_eV": 2.48, "least_direct_gap_slope_with_log_volume_eV": 2.34, "hydrostatic_bulk_modulus_GPa": 22.2}, "ground_state": {"method": "r²SCAN+rVV10", "program": "dft", "energy_above_hull_meV_per_atom": 146, "band_gap_eV": 4.66, "magnetic_order": "none"}, "notes_on_the_results": {"notes": ["With 2% less and more volume (steps of 0.02 in ln V), and the shape and atoms relaxed, the pressure changes by +0.50 and −0.39 GPa, which is a bulk modulus of 22.2 GPa. Each 1% of volume changes a by 0.06%, b by 0.19% and c by 0.74%, and the angles too.", "The r²SCAN+rVV10 gap changes by −54 meV when squeezed and by +45 meV when stretched, so dE/d ln V is 2.48 eV and dE/dP is −111.4 meV per GPa.", "The least direct gap changes by −50 meV when squeezed and by +44 meV when stretched, so its dE/d ln V is 2.34 eV and its dE/dP is −105.4 meV per GPa."]}, "run_times": {"this_property": ["r²SCAN+rVV10 relaxation in a fixed cell, 11 runs (50 atoms, 80 k-points): from 56 s (1 step) to 4.0 min (8 steps) on 16 vCPUs (Intel Xeon), summing to 22 min.", "r²SCAN+rVV10 single point with band energies, 3 runs (50 atoms, 24 k-points, bands at 41 k-points): 10 to 31 s each on 16 vCPUs, summing to 60 s.", "Together these used 6.2 vCPU-hours."]}}